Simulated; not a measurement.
{"formula": "Na4CeO4", "space_group": "C2/m", "property": "effective masses", "method": {"name": "r²SCAN without spin–orbit coupling or phonons, as the bare bands' conductivity masses, averaged over each edge's carriers at 300 K", "program": "The DFT code and BoltzTraP2 26.3.1"}, "notes": ["A carrier's mass is the harmonic mean over directions.", "The distance to the next band is the least at one k-point, among the states within 0.1 eV of the edge.", "A density-of-states mass gives the effective density of states at 300 K, and can lie under the conductivity mass where a band isn't parabolic.", "Values are capped at 50 mₑ. A heavier mass is only rough, and the interpolation's noise can make it far too light.", "Coordinates of k are in the reciprocal axes of the conventional cell.", "The remaining notes are on the crystal's structure and ground state.", "The gap in r²SCAN is typically 20 to 30% too narrow, by our tests."], "caution": "Some of these results are doubtful; see the notes after them.", "values": {"electron_mass_mₑ": 25, "electron_masses_by_direction_mₑ": {"along b": 9.3, "at 2° from c": "over 50", "at 2° from the normal to the bc plane": "over 50"}, "electron_density_of_states_mass_mₑ": 20, "effective_density_of_conduction_states_at_300_K_per_cm3": 2.3e+21, "conduction_bottom_at": "zone-boundary point k = (1, 0, −0.5)", "distance_to_the_next_conduction_band_eV": 0.16, "hole_mass_mₑ": 5.8, "hole_masses_by_direction_mₑ": {"at 23° from [101]": 2.3, "along [10−1]": 15, "along b": 36}, "hole_density_of_states_mass_mₑ": 11, "effective_density_of_valence_states_at_300_K_per_cm3": 9.2e+20, "valence_top_at": "near k = (0, 0.17, 0)", "distance_to_the_next_valence_band_eV": 0.22}, "structure": {"cell": {"a": 11.368, "b": 3.52, "c": 8.16, "beta": 121.89}, "sites": [["Na", "4i", 0.2049, 0, 0.8192], ["Na", "4i", 0.3653, 0, 0.6024], ["Ce", "2a", 0, 0, 0], ["O", "4i", 0.1996, 0, 0.2775], ["O", "4i", 0.4247, 0, 0.109]], "relaxed_in": "r²SCAN", "starting_structure": "a calculated one from the Alexandria database"}, "ground_state": {"method": "r²SCAN", "program": "dft", "energy_above_hull_meV_per_atom": 10, "magnetic_order": "none"}, "notes_on_the_results": {"notes": ["Electrons, whose edge lies at the zone-boundary point k = (1, 0, −0.5): 9.32 mₑ along b, 72 at 2° from c and 860 at 2° from the normal to the bc plane, with a harmonic mean of 24.5. Their density-of-states mass, with all bands and valleys, is 20.2 mₑ. At the edge's own wavevector, the next band lies 0.23 eV higher. Among the states within 0.1 eV of the edge, that vertical distance falls to about 0.16 eV.", "HSE06 puts the conduction bottom at Γ, so the electrons' masses may differ from these.", "The conduction band may be cerium's 4f, which r²SCAN misplaces."], "on_the_method": {"known_error": "We have no test on bands as narrow as its electrons' and holes', whose masses depend strongly on the functional, and whose real carriers often hop as small polarons."}}, "run_times": {"this_property": ["r²SCAN single point with band energies, 3 runs (9 atoms, 81 k-points): from 8 s (bands at 1 k-point) to 16 s (bands at 111 k-points) on 4 vCPUs (Intel Xeon), summing to 36 s.", "r²SCAN single point with band energies, 3 runs (9 atoms, 81 k-points): from 8 s (bands at 299 k-points) to 9 s (bands at 320 k-points) on 16 vCPUs (AMD EPYC), summing to 25 s.", "BoltzTraP2, band interpolation and Boltzmann transport (9 atoms, 8 bands, 455 irreducible k-points): 9 s on 4 vCPUs (Intel Xeon).", "Together these used 9.7 vCPU-minutes."]}}